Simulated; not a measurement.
{"material": "amorphous Hf₀.₈Zr₀.₂O₂ on 4H-SiC", "family": "amorphous insulators on GaN and silicon carbide", "design": {"channel": "4H-SiC", "host": "Hf", "guest": "Zr", "share": 0.2, "nitrogen": 0}, "what": "one periodic stack of amorphous Hf₀.₈Zr₀.₂O₂ and 4H-SiC(0001), with two interfaces", "formula": "Hf24Zr6C120H24O72Si120", "method": "Quenched from the melt with the learned potential PET-MAD, and partly relaxed in r²SCAN with the channel's inner planes held. The barriers use this stack's line-up, HSE06 edges for the channel, and dielectric-dependent PBE0 edges for the vibrating glass. The channel is two mirrored halves, whose backs are capped with hydrogen and face each other across a gap.", "check_against_measurements": {"summary": "Barriers for holes were compared with 18 photoemission values from three groups, mostly of simple oxides on GaN. A change of insulator within one group's values was 0.63 eV off, against 1.03 eV for predicting no change, but among the metal oxides alone it was hardly better than predicting no change. Barriers for electrons failed the same check (1.6 eV off, no better than no change), and oxynitrides, the interface's own dipole and the other properties are unchecked.", "properties": {"barrier for holes": {"bar": "missed, with an error in a change of 0.63 eV, where 0.5 was allowed and predicting no change gives 1.03", "least_change_taken_as_resolved": "0.65 eV"}}, "failed": {"barrier for electrons": "an error in a change of 1.63 eV, against a bar of 0.50 and 1.60 for predicting no change"}}, "known_limit": "Against 12 measured cases on GaN and SiC, ten of this method's conduction edges were within about 0.8 eV, as often high as low. MgO's was about 3 eV too low, and that of an oxide of Al and Ti 1.5 eV too high. So a change in the barrier for electrons between insulators was no better than predicting none.", "caveats": ["By our own rule, a cell is partly crystallised if its cations' strongest Bragg peak is over half a perfect crystal's. Glassy ones have 0.15 to 0.4 of it, and some lie between.", "The hybrid's gaps of these glasses can miss those of real films by about 2 eV either way. Silica's is 9.9 eV against a measured 8.9 (Afanas'ev and Stesmans, 2000), and MgO's barriers on GaN are 2.3 eV for holes and 0.1 for electrons, against a measured 1.2 and 2.8 (Supardan and colleagues, 2019)."], "against_photoemission": "This very pair wasn't compared. In the check's HfO₂ on 4H-SiC, the insulator's conduction edge over the channel's valence edge is 0.23 eV above one group's measured value, and the barrier for holes is 0.57 eV above one group's measured value. This design may miss by another amount.", "quench_ps": 13.8, "partly_crystallised": false, "strongest_bragg_peak_of_the_cations": 0.299, "barriers_ev": {"electrons": 1.079, "holes": 1.849}, "r2scan_gap_at_one_k_point_ev": 2.932, "largest_force_left_ev_angstrom": 0.077, "structure_from_learned_potential": {"lattice_angstrom": [[9.228, 5.328, 0.0], [-9.228, 5.328, 0.0], [0.0, 0.0, 43.558]], "sites_fractional": [["Si", 0.9985, 0.4974, 0.6301], ["Si", 0.1635, 0.8316, 0.6277], ["Si", 0.9977, 0.9966, 0.628], ["Si", 0.1638, 0.3312, 0.6303], ["Si", 0.3292, 0.6599, 0.6277], ["Si", 0.3304, 0.167, 0.6281], ["Si", 0.4998, 0.4991, 0.629], ["Si", 0.6643, 0.8337, 0.6291], ["Si", 0.4943, 0.995, 0.6285], ["Si", 0.664, 0.3339, 0.6305], ["Si", 0.8321, 0.6655, 0.6296], ["Si", 0.8272, 0.1634, 0.6306], ["C", 0.1638, 0.6647, 0.6145], ["C", 0.3306, 0.9996, 0.6146], ["C", 0.1634, 0.1657, 0.6148], ["C", 0.3308, 0.4949, 0.6146], ["C", 0.4968, 0.83, 0.6144], ["C", 0.498, 0.332, 0.6146], ["C", 0.6657, 0.6669, 0.6152], ["C", 0.8316, 0.9995, 0.6149], ["C", 0.6619, 0.1646, 0.6157], ["C", 0.8326, 0.499, 0.6155], ["C", 0.9975, 0.8306, 0.6141], ["C", 0.9968, 0.33, 0.6159], ["Si", 0.1656, 0.6661, 0.5712], ["Si", 0.3332, 0.0002, 0.5711], ["Si", 0.166, 0.167, 0.5713], ["Si", 0.3327, 0.4987, 0.5713], ["Si", 0.4997, 0.8328, 0.5711], ["Si", 0.4999, 0.3331, 0.5714], ["Si", 0.6665, 0.6668, 0.5716], ["Si", 0.8331, 0.0002, 0.5715], ["Si", 0.6659, 0.1666, 0.5718], ["Si", 0.8333, 0.4998, 0.5718], ["Si", 0.9992, 0.8324, 0.571], ["Si", 0.9993, 0.3325, 0.572], ["C", 0.1667, 0.5, 0.557], ["C", 0.3333, 0.8333, 0.557], ["C", 0.1667, 1.0, 0.557], ["C", 0.3333, 0.3333, 0.557], ["C", 0.5, 0.6667, 0.557], ["C", 0.5, 0.1667, 0.557], ["C", 0.6667, 0.5, 0.557], ["C", 0.8333, 0.8333, 0.557], ["C", 0.6667, 1.0, 0.557], ["C", 0.8333, 0.3333, 0.557], ["C", 0.0, 0.6667, 0.557], ["C", 0.0, 0.1667, 0.557], ["Si", 0.1667, 0.5, 0.5135], ["Si", 0.3333, 0.8333, 0.5135], ["Si", 0.1667, 1.0, 0.5135], ["Si", 0.3333, 0.3333, 0.5135], ["Si", 0.5, 0.6667, 0.5135], ["Si", 0.5, 0.1667, 0.5135], ["Si", 0.6667, 0.5, 0.5135], ["Si", 0.8333, 0.8333, 0.5135], ["Si", 0.6667, 1.0, 0.5135], ["Si", 0.8333, 0.3333, 0.5135], ["Si", 0.0, 0.6667, 0.5135], ["Si", 0.0, 0.1667, 0.5135], ["C", 0.1667, 0.6667, 0.4991], ["C", 0.3333, 0.0, 0.4991], ["C", 0.1667, 0.1667, 0.4991], ["C", 0.3333, 0.5, 0.4991], ["C", 0.5, 0.8333, 0.4991], ["C", 0.5, 0.3333, 0.4991], ["C", 0.6667, 0.6667, 0.4991], ["C", 0.8333, 0.0, 0.4991], ["C", 0.6667, 0.1667, 0.4991], ["C", 0.8333, 0.5, 0.4991], ["C", 0.0, 0.8333, 0.4991], ["C", 0.0, 0.3333, 0.4991], ["Si", 0.1667, 0.6667, 0.4557], ["Si", 0.3333, 0.0, 0.4557], ["Si", 0.1667, 0.1667, 0.4557], ["Si", 0.3333, 0.5, 0.4557], ["Si", 0.5, 0.8333, 0.4557], ["Si", 0.5, 0.3333, 0.4557], ["Si", 0.6667, 0.6667, 0.4557], ["Si", 0.8333, 0.0, 0.4557], ["Si", 0.6667, 0.1667, 0.4557], ["Si", 0.8333, 0.5, 0.4557], ["Si", 0.0, 0.8333, 0.4557], ["Si", 0.0, 0.3333, 0.4557], ["C", 1.0, 0.5, 0.4414], ["C", 0.1667, 0.8333, 0.4414], ["C", 0.0, 0.0, 0.4414], ["C", 0.1667, 0.3333, 0.4414], ["C", 0.3333, 0.6667, 0.4414], ["C", 0.3333, 0.1667, 0.4414], ["C", 0.5, 0.5, 0.4414], ["C", 0.6667, 0.8333, 0.4414], ["C", 0.5, 1.0, 0.4414], ["C", 0.6667, 0.3333, 0.4414], ["C", 0.8333, 0.6667, 0.4414], ["C", 0.8333, 0.1667, 0.4414], ["Si", 1.0, 0.5, 0.3979], ["Si", 0.1667, 0.8333, 0.3979], ["Si", 0.0, 0.0, 0.3979], ["Si", 0.1667, 0.3333, 0.3979], ["Si", 0.3333, 0.6667, 0.3979], ["Si", 0.3333, 0.1667, 0.3979], ["Si", 0.5, 0.5, 0.3979], ["Si", 0.6667, 0.8333, 0.3979], ["Si", 0.5, 1.0, 0.3979], ["Si", 0.6667, 0.3333, 0.3979], ["Si", 0.8333, 0.6667, 0.3979], ["Si", 0.8333, 0.1667, 0.3979], ["C", 0.1667, 0.6667, 0.3834], ["C", 0.3333, 0.0, 0.3834], ["C", 0.1667, 0.1667, 0.3834], ["C", 0.3333, 0.5, 0.3834], ["C", 0.5, 0.8333, 0.3834], ["C", 0.5, 0.3333, 0.3834], ["C", 0.6667, 0.6667, 0.3834], ["C", 0.8333, 0.0, 0.3834], ["C", 0.6667, 0.1667, 0.3834], ["C", 0.8333, 0.5, 0.3834], ["C", 0.0, 0.8333, 0.3834], ["C", 0.0, 0.3333, 0.3834], ["H", 0.1667, 0.6667, 0.3589], ["H", 0.3333, 0.0, 0.3589], ["H", 0.1667, 0.1667, 0.3589], ["H", 0.3333, 0.5, 0.3589], ["H", 0.5, 0.8333, 0.3589], ["H", 0.5, 0.3333, 0.3589], ["H", 0.6667, 0.6667, 0.3589], ["H", 0.8333, 0.0, 0.3589], ["H", 0.6667, 0.1667, 0.3589], ["H", 0.8333, 0.5, 0.3589], ["H", 0.0, 0.8333, 0.3589], ["H", 0.0, 0.3333, 0.3589], ["Si", 0.0036, 0.504, 0.0012], ["Si", 0.1708, 0.8374, 0.9985], ["Si", 0.0025, 0.0034, 1.0], ["Si", 0.1688, 0.34, 0.9994], ["Si", 0.338, 0.6718, 0.9999], ["Si", 0.3363, 0.1716, 0.0001], ["Si", 0.5009, 0.5046, 0.9991], ["Si", 0.6717, 0.8407, 0.9982], ["Si", 0.5031, 0.003, 0.0002], ["Si", 0.6716, 0.3383, 0.0009], ["Si", 0.8345, 0.6671, 0.9985], ["Si", 0.8393, 0.1736, 0.0011], ["C", 0.1708, 0.6726, 0.0141], ["C", 0.3355, 0.0039, 0.0139], ["C", 0.169, 0.1711, 0.0134], ["C", 0.3349, 0.5035, 0.0143], ["C", 0.505, 0.8378, 0.014], ["C", 0.5025, 0.3374, 0.0142], ["C", 0.669, 0.6714, 0.0128], ["C", 0.8372, 0.0041, 0.0144], ["C", 0.6697, 0.1699, 0.0144], ["C", 0.8362, 0.5038, 0.0148], ["C", 0.0025, 0.8357, 0.0128], ["C", 0.0043, 0.3378, 0.0153], ["Si", 0.1675, 0.6681, 0.0576], ["Si", 0.3334, 0.0004, 0.0576], ["Si", 0.1669, 0.1675, 0.0576], ["Si", 0.3334, 0.5005, 0.0576], ["Si", 0.5011, 0.834, 0.0576], ["Si", 0.5003, 0.334, 0.0577], ["Si", 0.667, 0.6676, 0.057], ["Si", 0.8338, 0.0003, 0.0578], ["Si", 0.6671, 0.1671, 0.0579], ["Si", 0.8336, 0.5008, 0.0579], ["Si", 0.0003, 0.8334, 0.0572], ["Si", 0.001, 0.334, 0.0582], ["C", 0.1667, 0.5, 0.0721], ["C", 0.3333, 0.8333, 0.0721], ["C", 0.1667, 1.0, 0.0721], ["C", 0.3333, 0.3333, 0.0721], ["C", 0.5, 0.6667, 0.0721], ["C", 0.5, 0.1667, 0.0721], ["C", 0.6667, 0.5, 0.0721], ["C", 0.8333, 0.8333, 0.0721], ["C", 0.6667, 1.0, 0.0721], ["C", 0.8333, 0.3333, 0.0721], ["C", 0.0, 0.6667, 0.0721], ["C", 0.0, 0.1667, 0.0721], ["Si", 0.1667, 0.5, 0.1156], ["Si", 0.3333, 0.8333, 0.1156], ["Si", 0.1667, 1.0, 0.1156], ["Si", 0.3333, 0.3333, 0.1156], ["Si", 0.5, 0.6667, 0.1156], ["Si", 0.5, 0.1667, 0.1156], ["Si", 0.6667, 0.5, 0.1156], ["Si", 0.8333, 0.8333, 0.1156], ["Si", 0.6667, 1.0, 0.1156], ["Si", 0.8333, 0.3333, 0.1156], ["Si", 0.0, 0.6667, 0.1156], ["Si", 0.0, 0.1667, 0.1156], ["C", 0.1667, 0.6667, 0.1301], ["C", 0.3333, 0.0, 0.1301], ["C", 0.1667, 0.1667, 0.1301], ["C", 0.3333, 0.5, 0.1301], ["C", 0.5, 0.8333, 0.1301], ["C", 0.5, 0.3333, 0.1301], ["C", 0.6667, 0.6667, 0.1301], ["C", 0.8333, 0.0, 0.1301], ["C", 0.6667, 0.1667, 0.1301], ["C", 0.8333, 0.5, 0.1301], ["C", 0.0, 0.8333, 0.1301], ["C", 0.0, 0.3333, 0.1301], ["Si", 0.1667, 0.6667, 0.1734], ["Si", 0.3333, 0.0, 0.1734], ["Si", 0.1667, 0.1667, 0.1734], ["Si", 0.3333, 0.5, 0.1734], ["Si", 0.5, 0.8333, 0.1734], ["Si", 0.5, 0.3333, 0.1734], ["Si", 0.6667, 0.6667, 0.1734], ["Si", 0.8333, 0.0, 0.1734], ["Si", 0.6667, 0.1667, 0.1734], ["Si", 0.8333, 0.5, 0.1734], ["Si", 0.0, 0.8333, 0.1734], ["Si", 0.0, 0.3333, 0.1734], ["C", 1.0, 0.5, 0.1877], ["C", 0.1667, 0.8333, 0.1877], ["C", 0.0, 0.0, 0.1877], ["C", 0.1667, 0.3333, 0.1877], ["C", 0.3333, 0.6667, 0.1877], ["C", 0.3333, 0.1667, 0.1877], ["C", 0.5, 0.5, 0.1877], ["C", 0.6667, 0.8333, 0.1877], ["C", 0.5, 1.0, 0.1877], ["C", 0.6667, 0.3333, 0.1877], ["C", 0.8333, 0.6667, 0.1877], ["C", 0.8333, 0.1667, 0.1877], ["Si", 1.0, 0.5, 0.2312], ["Si", 0.1667, 0.8333, 0.2312], ["Si", 0.0, 0.0, 0.2312], ["Si", 0.1667, 0.3333, 0.2312], ["Si", 0.3333, 0.6667, 0.2312], ["Si", 0.3333, 0.1667, 0.2312], ["Si", 0.5, 0.5, 0.2312], ["Si", 0.6667, 0.8333, 0.2312], ["Si", 0.5, 1.0, 0.2312], ["Si", 0.6667, 0.3333, 0.2312], ["Si", 0.8333, 0.6667, 0.2312], ["Si", 0.8333, 0.1667, 0.2312], ["C", 0.1667, 0.6667, 0.2457], ["C", 0.3333, 0.0, 0.2457], ["C", 0.1667, 0.1667, 0.2457], ["C", 0.3333, 0.5, 0.2457], ["C", 0.5, 0.8333, 0.2457], ["C", 0.5, 0.3333, 0.2457], ["C", 0.6667, 0.6667, 0.2457], ["C", 0.8333, 0.0, 0.2457], ["C", 0.6667, 0.1667, 0.2457], ["C", 0.8333, 0.5, 0.2457], ["C", 0.0, 0.8333, 0.2457], ["C", 0.0, 0.3333, 0.2457], ["H", 0.1667, 0.6667, 0.2703], ["H", 0.3333, 0.0, 0.2703], ["H", 0.1667, 0.1667, 0.2703], ["H", 0.3333, 0.5, 0.2703], ["H", 0.5, 0.8333, 0.2703], ["H", 0.5, 0.3333, 0.2703], ["H", 0.6667, 0.6667, 0.2703], ["H", 0.8333, 0.0, 0.2703], ["H", 0.6667, 0.1667, 0.2703], ["H", 0.8333, 0.5, 0.2703], ["H", 0.0, 0.8333, 0.2703], ["H", 0.0, 0.3333, 0.2703], ["Zr", 0.3668, 0.3491, 0.6978], ["O", 0.2702, 0.9196, 0.7212], ["Hf", 0.125, 0.0642, 0.8089], ["O", 0.4838, 0.8551, 0.8963], ["O", 0.9187, 0.9722, 0.7882], ["O", 0.9306, 0.2193, 0.905], ["Hf", 0.7968, 0.0295, 0.8185], ["O", 0.9474, 0.0119, 0.8455], ["O", 0.6634, 0.3488, 0.6673], ["O", 0.611, 0.1463, 0.7259], ["Hf", 0.1712, 0.0027, 0.6964], ["Zr", 0.9115, 0.8101, 0.8692], ["O", 0.4724, 0.8299, 0.72], ["O", 0.8553, 0.1815, 0.9635], ["Hf", 0.8465, 0.0283, 0.9364], ["Hf", 0.7164, 0.4963, 0.7024], ["O", 0.5279, 0.4011, 0.7269], ["O", 0.7642, 0.6593, 0.8965], ["O", 0.3702, 0.2203, 0.7868], ["Zr", 0.0874, 0.4262, 0.7021], ["O", 0.647, 0.301, 0.8529], ["Hf", 0.5646, 0.301, 0.8127], ["O", 0.9443, 0.5038, 0.843], ["Hf", 0.9132, 0.6264, 0.8072], ["O", 0.3462, 0.6823, 0.9628], ["O", 0.1719, 0.842, 0.6659], ["Hf", 0.7668, 0.2831, 0.7566], ["O", 0.3537, 0.0035, 0.9107], ["O", 0.782, 0.6794, 0.8326], ["O", 0.2206, 0.3962, 0.9015], ["Hf", 0.3506, 0.6909, 0.7585], ["O", 0.0048, 0.9639, 0.7234], ["O", 0.1066, 0.6423, 0.794], ["O", 0.9473, 0.2743, 0.7301], ["O", 0.2784, 0.7048, 0.8424], ["O", 0.8338, 0.1614, 0.7818], ["O", 0.2192, 0.2071, 0.8422], ["O", 0.2024, 0.9586, 0.7823], ["O", 0.2221, 0.1637, 0.9079], ["O", 0.691, 0.8677, 0.9605], ["Hf", 0.307, 0.7882, 0.6931], ["O", 0.5287, 0.3606, 0.916], ["O", 0.3166, 0.6471, 0.6648], ["O", 0.6702, 0.8487, 0.6669], ["O", 0.1695, 0.3343, 0.669], ["O", 0.4784, 0.9708, 0.6666], ["Hf", 0.0896, 0.1958, 0.8767], ["O", 0.7148, 0.0935, 0.8526], ["O", 0.9516, 0.9806, 0.9027], ["O", 0.8341, 0.688, 0.7741], ["O", 0.8392, 0.4511, 0.7274], ["O", 0.4977, 0.6293, 0.7617], ["O", 0.0172, 0.3112, 0.8487], ["Hf", 0.2587, 0.8498, 0.8162], ["Zr", 0.9562, 0.0998, 0.7513], ["O", 0.5291, 0.4725, 0.803], ["O", 0.7713, 0.9723, 0.7234], ["O", 0.7263, 0.6733, 0.7196], ["Hf", 0.3528, 0.3967, 0.771], ["O", 0.876, 0.4448, 0.908], ["O", 0.3362, 0.1757, 0.9613], ["Hf", 0.7458, 0.5169, 0.9263], ["O", 0.291, 0.1636, 0.7259], ["Hf", 0.3395, 0.3551, 0.9315], ["Zr", 0.3284, 0.7942, 0.9279], ["O", 0.0657, 0.8404, 0.8304], ["O", 0.0018, 0.9822, 0.6656], ["O", 0.0715, 0.8226, 0.895], ["O", 0.4037, 0.0328, 0.8369], ["O", 0.0084, 0.4924, 0.6676], ["Hf", 0.3821, 0.0679, 0.7569], ["O", 0.0065, 0.4992, 0.9644], ["O", 0.6485, 0.1736, 0.9042], ["O", 0.4985, 0.007, 0.9624], ["O", 0.8071, 0.1518, 0.6678], ["O", 0.6714, 0.3377, 0.963], ["O", 0.7666, 0.4147, 0.7924], ["O", 0.1721, 0.3477, 0.9609], ["Hf", 0.5161, 0.1745, 0.9357], ["O", 0.5015, 0.4935, 0.6665], ["O", 0.8311, 0.6543, 0.9612], ["O", 0.5722, 0.1657, 0.7813], ["Hf", 0.5178, 0.0261, 0.8733], ["O", 0.3849, 0.8725, 0.7777], ["O", 0.6366, 0.8419, 0.8101], ["Hf", 0.6473, 0.0228, 0.6981], ["Hf", 0.1378, 0.9671, 0.9267], ["O", 0.1808, 0.849, 0.9601], ["O", 0.256, 0.5055, 0.7897], ["Hf", 0.6675, 0.6847, 0.7929], ["O", 0.4884, 0.4977, 0.9618], ["O", 0.1751, 0.6189, 0.9101], ["O", 0.1404, 0.2193, 0.7761], ["O", 0.3158, 0.1676, 0.6663], ["O", 0.267, 0.418, 0.7267], ["O", 0.0023, 0.0061, 0.961], ["Hf", 0.0576, 0.4268, 0.9278], ["Hf", 0.8194, 0.8424, 0.6964], ["O", 0.8314, 0.6728, 0.6674], ["Zr", 0.1356, 0.5161, 0.8273], ["Hf", 0.8302, 0.3156, 0.87], ["O", 0.1935, 0.623, 0.7241]]}, "structure_after_r2scan": {"lattice_angstrom": [[9.228, 5.328, 0.0], [-9.228, 5.328, 0.0], [0.0, 0.0, 43.558]], "sites_fractional": [["Si", 0.9979, 0.4962, 0.6303], ["Si", 0.1628, 0.8301, 0.6276], ["Si", 0.9974, 0.9952, 0.6282], ["Si", 0.1633, 0.3297, 0.6301], ["Si", 0.329, 0.6585, 0.6275], ["Si", 0.3297, 0.1652, 0.6281], ["Si", 0.499, 0.4977, 0.629], ["Si", 0.6638, 0.8321, 0.6292], ["Si", 0.4933, 0.993, 0.6287], ["Si", 0.6632, 0.3324, 0.6307], ["Si", 0.8313, 0.6637, 0.6296], ["Si", 0.8268, 0.162, 0.6308], ["C", 0.1633, 0.6633, 0.6146], ["C", 0.3302, 0.9982, 0.6146], ["C", 0.1629, 0.1643, 0.6148], ["C", 0.3305, 0.4938, 0.6145], ["C", 0.4966, 0.8288, 0.6144], ["C", 0.4975, 0.3307, 0.6147], ["C", 0.6651, 0.6655, 0.6153], ["C", 0.8314, 0.9984, 0.6151], ["C", 0.6613, 0.1632, 0.616], ["C", 0.8319, 0.4975, 0.6157], ["C", 0.9969, 0.8292, 0.6141], ["C", 0.9962, 0.3289, 0.6161], ["Si", 0.1654, 0.6658, 0.5713], ["Si", 0.3332, 0.0, 0.5712], ["Si", 0.1659, 0.1667, 0.5713], ["Si", 0.3327, 0.4984, 0.5713], ["Si", 0.4998, 0.8326, 0.5712], ["Si", 0.4997, 0.3328, 0.5715], ["Si", 0.6664, 0.6665, 0.5716], ["Si", 0.8331, 0.0, 0.5716], ["Si", 0.6657, 0.1662, 0.572], ["Si", 0.8333, 0.4996, 0.572], ["Si", 0.9991, 0.8321, 0.5711], ["Si", 0.9992, 0.3322, 0.5721], ["C", 0.1667, 0.5, 0.557], ["C", 0.3333, 0.8333, 0.557], ["C", 0.1667, 1.0, 0.557], ["C", 0.3333, 0.3333, 0.557], ["C", 0.5, 0.6667, 0.557], ["C", 0.5, 0.1667, 0.557], ["C", 0.6667, 0.5, 0.557], ["C", 0.8333, 0.8333, 0.557], ["C", 0.6667, 1.0, 0.557], ["C", 0.8333, 0.3333, 0.557], ["C", 0.0, 0.6667, 0.557], ["C", 0.0, 0.1667, 0.557], ["Si", 0.1667, 0.5, 0.5135], ["Si", 0.3333, 0.8333, 0.5135], ["Si", 0.1667, 1.0, 0.5135], ["Si", 0.3333, 0.3333, 0.5135], ["Si", 0.5, 0.6667, 0.5135], ["Si", 0.5, 0.1667, 0.5135], ["Si", 0.6667, 0.5, 0.5135], ["Si", 0.8333, 0.8333, 0.5135], ["Si", 0.6667, 1.0, 0.5135], ["Si", 0.8333, 0.3333, 0.5135], ["Si", 0.0, 0.6667, 0.5135], ["Si", 0.0, 0.1667, 0.5135], ["C", 0.1667, 0.6667, 0.4991], ["C", 0.3333, 0.0, 0.4991], ["C", 0.1667, 0.1667, 0.4991], ["C", 0.3333, 0.5, 0.4991], ["C", 0.5, 0.8333, 0.4991], ["C", 0.5, 0.3333, 0.4991], ["C", 0.6667, 0.6667, 0.4991], ["C", 0.8333, 0.0, 0.4991], ["C", 0.6667, 0.1667, 0.4991], ["C", 0.8333, 0.5, 0.4991], ["C", 0.0, 0.8333, 0.4991], ["C", 0.0, 0.3333, 0.4991], ["Si", 0.1667, 0.6667, 0.4557], ["Si", 0.3333, 0.0, 0.4557], ["Si", 0.1667, 0.1667, 0.4557], ["Si", 0.3333, 0.5, 0.4557], ["Si", 0.5, 0.8333, 0.4557], ["Si", 0.5, 0.3333, 0.4557], ["Si", 0.6667, 0.6667, 0.4557], ["Si", 0.8333, 0.0, 0.4557], ["Si", 0.6667, 0.1667, 0.4557], ["Si", 0.8333, 0.5, 0.4557], ["Si", 0.0, 0.8333, 0.4557], ["Si", 0.0, 0.3333, 0.4557], ["C", 1.0, 0.5, 0.4414], ["C", 0.1667, 0.8333, 0.4414], ["C", 0.0, 0.0, 0.4414], ["C", 0.1667, 0.3333, 0.4414], ["C", 0.3333, 0.6667, 0.4414], ["C", 0.3333, 0.1667, 0.4414], ["C", 0.5, 0.5, 0.4414], ["C", 0.6667, 0.8333, 0.4414], ["C", 0.5, 1.0, 0.4414], ["C", 0.6667, 0.3333, 0.4414], ["C", 0.8333, 0.6667, 0.4414], ["C", 0.8333, 0.1667, 0.4414], ["Si", 1.0, 0.5, 0.3979], ["Si", 0.1667, 0.8333, 0.3979], ["Si", 0.0, 0.0, 0.3979], ["Si", 0.1667, 0.3333, 0.3979], ["Si", 0.3333, 0.6667, 0.3979], ["Si", 0.3333, 0.1667, 0.3979], ["Si", 0.5, 0.5, 0.3979], ["Si", 0.6667, 0.8333, 0.3979], ["Si", 0.5, 1.0, 0.3979], ["Si", 0.6667, 0.3333, 0.3979], ["Si", 0.8333, 0.6667, 0.3979], ["Si", 0.8333, 0.1667, 0.3979], ["C", 0.1667, 0.6667, 0.3834], ["C", 0.3333, 0.0, 0.3834], ["C", 0.1667, 0.1667, 0.3834], ["C", 0.3333, 0.5, 0.3834], ["C", 0.5, 0.8333, 0.3834], ["C", 0.5, 0.3333, 0.3834], ["C", 0.6667, 0.6667, 0.3834], ["C", 0.8333, 0.0, 0.3834], ["C", 0.6667, 0.1667, 0.3834], ["C", 0.8333, 0.5, 0.3834], ["C", 0.0, 0.8333, 0.3834], ["C", 0.0, 0.3333, 0.3834], ["H", 0.1667, 0.6667, 0.3589], ["H", 0.3333, 0.0, 0.3589], ["H", 0.1667, 0.1667, 0.3589], ["H", 0.3333, 0.5, 0.3589], ["H", 0.5, 0.8333, 0.3589], ["H", 0.5, 0.3333, 0.3589], ["H", 0.6667, 0.6667, 0.3589], ["H", 0.8333, 0.0, 0.3589], ["H", 0.6667, 0.1667, 0.3589], ["H", 0.8333, 0.5, 0.3589], ["H", 0.0, 0.8333, 0.3589], ["H", 0.0, 0.3333, 0.3589], ["Si", 0.0028, 0.5022, 0.0011], ["Si", 0.17, 0.8359, 0.9988], ["Si", 0.0018, 0.0021, 0.0003], ["Si", 0.1688, 0.3386, 0.9996], ["Si", 0.3373, 0.6705, 0.0001], ["Si", 0.3358, 0.1702, 0.0003], ["Si", 0.5005, 0.503, 0.9993], ["Si", 0.6707, 0.8389, 0.9986], ["Si", 0.502, 0.0014, 0.0005], ["Si", 0.6709, 0.3366, 0.0011], ["Si", 0.8339, 0.6653, 0.9988], ["Si", 0.8389, 0.1716, 0.0011], ["C", 0.1698, 0.6708, 0.0142], ["C", 0.3348, 0.0026, 0.0141], ["C", 0.1686, 0.1699, 0.0136], ["C", 0.3349, 0.5027, 0.0144], ["C", 0.5041, 0.8364, 0.0142], ["C", 0.5024, 0.3363, 0.0143], ["C", 0.6687, 0.67, 0.0129], ["C", 0.8366, 0.0027, 0.0146], ["C", 0.6695, 0.1684, 0.0144], ["C", 0.8358, 0.5022, 0.0149], ["C", 0.0017, 0.8344, 0.013], ["C", 0.0038, 0.3364, 0.0152], ["Si", 0.1673, 0.6677, 0.0575], ["Si", 0.3333, 0.0002, 0.0576], ["Si", 0.1669, 0.1674, 0.0575], ["Si", 0.3333, 0.5004, 0.0576], ["Si", 0.501, 0.8337, 0.0576], ["Si", 0.5002, 0.3338, 0.0577], ["Si", 0.6668, 0.6673, 0.057], ["Si", 0.8337, 0.0, 0.0578], ["Si", 0.6671, 0.1668, 0.0578], ["Si", 0.8336, 0.5004, 0.0579], ["Si", 0.0001, 0.8331, 0.0572], ["Si", 0.001, 0.3338, 0.0581], ["C", 0.1667, 0.5, 0.0721], ["C", 0.3333, 0.8333, 0.0721], ["C", 0.1667, 1.0, 0.0721], ["C", 0.3333, 0.3333, 0.0721], ["C", 0.5, 0.6667, 0.0721], ["C", 0.5, 0.1667, 0.0721], ["C", 0.6667, 0.5, 0.0721], ["C", 0.8333, 0.8333, 0.0721], ["C", 0.6667, 1.0, 0.0721], ["C", 0.8333, 0.3333, 0.0721], ["C", 0.0, 0.6667, 0.0721], ["C", 0.0, 0.1667, 0.0721], ["Si", 0.1667, 0.5, 0.1156], ["Si", 0.3333, 0.8333, 0.1156], ["Si", 0.1667, 1.0, 0.1156], ["Si", 0.3333, 0.3333, 0.1156], ["Si", 0.5, 0.6667, 0.1156], ["Si", 0.5, 0.1667, 0.1156], ["Si", 0.6667, 0.5, 0.1156], ["Si", 0.8333, 0.8333, 0.1156], ["Si", 0.6667, 1.0, 0.1156], ["Si", 0.8333, 0.3333, 0.1156], ["Si", 0.0, 0.6667, 0.1156], ["Si", 0.0, 0.1667, 0.1156], ["C", 0.1667, 0.6667, 0.1301], ["C", 0.3333, 0.0, 0.1301], ["C", 0.1667, 0.1667, 0.1301], ["C", 0.3333, 0.5, 0.1301], ["C", 0.5, 0.8333, 0.1301], ["C", 0.5, 0.3333, 0.1301], ["C", 0.6667, 0.6667, 0.1301], ["C", 0.8333, 0.0, 0.1301], ["C", 0.6667, 0.1667, 0.1301], ["C", 0.8333, 0.5, 0.1301], ["C", 0.0, 0.8333, 0.1301], ["C", 0.0, 0.3333, 0.1301], ["Si", 0.1667, 0.6667, 0.1734], ["Si", 0.3333, 0.0, 0.1734], ["Si", 0.1667, 0.1667, 0.1734], ["Si", 0.3333, 0.5, 0.1734], ["Si", 0.5, 0.8333, 0.1734], ["Si", 0.5, 0.3333, 0.1734], ["Si", 0.6667, 0.6667, 0.1734], ["Si", 0.8333, 0.0, 0.1734], ["Si", 0.6667, 0.1667, 0.1734], ["Si", 0.8333, 0.5, 0.1734], ["Si", 0.0, 0.8333, 0.1734], ["Si", 0.0, 0.3333, 0.1734], ["C", 1.0, 0.5, 0.1877], ["C", 0.1667, 0.8333, 0.1877], ["C", 0.0, 0.0, 0.1877], ["C", 0.1667, 0.3333, 0.1877], ["C", 0.3333, 0.6667, 0.1877], ["C", 0.3333, 0.1667, 0.1877], ["C", 0.5, 0.5, 0.1877], ["C", 0.6667, 0.8333, 0.1877], ["C", 0.5, 1.0, 0.1877], ["C", 0.6667, 0.3333, 0.1877], ["C", 0.8333, 0.6667, 0.1877], ["C", 0.8333, 0.1667, 0.1877], ["Si", 1.0, 0.5, 0.2312], ["Si", 0.1667, 0.8333, 0.2312], ["Si", 0.0, 0.0, 0.2312], ["Si", 0.1667, 0.3333, 0.2312], ["Si", 0.3333, 0.6667, 0.2312], ["Si", 0.3333, 0.1667, 0.2312], ["Si", 0.5, 0.5, 0.2312], ["Si", 0.6667, 0.8333, 0.2312], ["Si", 0.5, 1.0, 0.2312], ["Si", 0.6667, 0.3333, 0.2312], ["Si", 0.8333, 0.6667, 0.2312], ["Si", 0.8333, 0.1667, 0.2312], ["C", 0.1667, 0.6667, 0.2457], ["C", 0.3333, 0.0, 0.2457], ["C", 0.1667, 0.1667, 0.2457], ["C", 0.3333, 0.5, 0.2457], ["C", 0.5, 0.8333, 0.2457], ["C", 0.5, 0.3333, 0.2457], ["C", 0.6667, 0.6667, 0.2457], ["C", 0.8333, 0.0, 0.2457], ["C", 0.6667, 0.1667, 0.2457], ["C", 0.8333, 0.5, 0.2457], ["C", 0.0, 0.8333, 0.2457], ["C", 0.0, 0.3333, 0.2457], ["H", 0.1667, 0.6667, 0.2703], ["H", 0.3333, 0.0, 0.2703], ["H", 0.1667, 0.1667, 0.2703], ["H", 0.3333, 0.5, 0.2703], ["H", 0.5, 0.8333, 0.2703], ["H", 0.5, 0.3333, 0.2703], ["H", 0.6667, 0.6667, 0.2703], ["H", 0.8333, 0.0, 0.2703], ["H", 0.6667, 0.1667, 0.2703], ["H", 0.8333, 0.5, 0.2703], ["H", 0.0, 0.8333, 0.2703], ["H", 0.0, 0.3333, 0.2703], ["Zr", 0.3665, 0.3453, 0.6972], ["O", 0.2639, 0.9102, 0.7212], ["Hf", 0.1225, 0.0509, 0.8087], ["O", 0.4781, 0.8501, 0.8962], ["O", 0.9166, 0.9628, 0.7887], ["O", 0.9295, 0.2127, 0.9051], ["Hf", 0.7948, 0.0185, 0.8193], ["O", 0.9449, 0.0, 0.8462], ["O", 0.6617, 0.3456, 0.6677], ["O", 0.605, 0.1341, 0.7264], ["Hf", 0.1703, 0.9988, 0.6962], ["Zr", 0.911, 0.8013, 0.8697], ["O", 0.4689, 0.8217, 0.7194], ["O", 0.8558, 0.1765, 0.9635], ["Hf", 0.8433, 0.0225, 0.9364], ["Hf", 0.7168, 0.4932, 0.7028], ["O", 0.5268, 0.3963, 0.7264], ["O", 0.7644, 0.6556, 0.8978], ["O", 0.3634, 0.2043, 0.7864], ["Zr", 0.0816, 0.4168, 0.7018], ["O", 0.6346, 0.2729, 0.8537], ["Hf", 0.5528, 0.2805, 0.8135], ["O", 0.9347, 0.4847, 0.843], ["Hf", 0.9037, 0.6095, 0.8081], ["O", 0.3444, 0.6802, 0.9629], ["O", 0.1701, 0.8383, 0.6659], ["Hf", 0.7585, 0.2696, 0.7574], ["O", 0.3508, 0.0008, 0.911], ["O", 0.7749, 0.6607, 0.8347], ["O", 0.2172, 0.3895, 0.9016], ["Hf", 0.3515, 0.6783, 0.7566], ["O", 0.004, 0.9595, 0.7235], ["O", 0.0945, 0.6253, 0.7943], ["O", 0.9453, 0.2675, 0.7309], ["O", 0.2684, 0.6841, 0.842], ["O", 0.8284, 0.15, 0.7825], ["O", 0.217, 0.1933, 0.8424], ["O", 0.1981, 0.9433, 0.7826], ["O", 0.2225, 0.1603, 0.9084], ["O", 0.6897, 0.8647, 0.961], ["Hf", 0.3023, 0.7812, 0.6927], ["O", 0.5295, 0.3571, 0.9162], ["O", 0.3171, 0.6441, 0.6646], ["O", 0.6692, 0.846, 0.6671], ["O", 0.1678, 0.3308, 0.6689], ["O", 0.4759, 0.9668, 0.6668], ["Hf", 0.0892, 0.1869, 0.8768], ["O", 0.7122, 0.0779, 0.854], ["O", 0.9519, 0.9749, 0.9034], ["O", 0.8195, 0.6701, 0.776], ["O", 0.8309, 0.4402, 0.7288], ["O", 0.4971, 0.617, 0.7626], ["O", 0.011, 0.2956, 0.8485], ["Hf", 0.2508, 0.83, 0.8159], ["Zr", 0.9508, 0.0904, 0.7519], ["O", 0.5169, 0.4537, 0.8045], ["O", 0.7686, 0.9662, 0.7233], ["O", 0.7319, 0.6713, 0.7203], ["Hf", 0.3479, 0.383, 0.7707], ["O", 0.8727, 0.4356, 0.908], ["O", 0.3356, 0.1739, 0.9615], ["Hf", 0.7465, 0.5113, 0.9269], ["O", 0.2908, 0.1583, 0.7259], ["Hf", 0.3401, 0.353, 0.9315], ["Zr", 0.3253, 0.7911, 0.9282], ["O", 0.06, 0.8244, 0.8309], ["O", 0.0014, 0.9811, 0.6658], ["O", 0.0711, 0.8168, 0.8959], ["O", 0.3941, 0.0159, 0.8366], ["O", 0.0066, 0.4909, 0.668], ["Hf", 0.3765, 0.0535, 0.7568], ["O", 0.0044, 0.495, 0.9643], ["O", 0.6471, 0.1631, 0.9055], ["O", 0.4966, 0.0045, 0.9628], ["O", 0.808, 0.1509, 0.6683], ["O", 0.6701, 0.3337, 0.9632], ["O", 0.7548, 0.397, 0.7936], ["O", 0.1724, 0.3448, 0.9611], ["Hf", 0.5147, 0.1698, 0.9359], ["O", 0.5001, 0.4918, 0.6666], ["O", 0.831, 0.6509, 0.9616], ["O", 0.5639, 0.148, 0.782], ["Hf", 0.5146, 0.0221, 0.8731], ["O", 0.3771, 0.8525, 0.7776], ["O", 0.6344, 0.8303, 0.8125], ["Hf", 0.6456, 0.0166, 0.6975], ["Hf", 0.1349, 0.9636, 0.9272], ["O", 0.1788, 0.8465, 0.9605], ["O", 0.2507, 0.4934, 0.7887], ["Hf", 0.6564, 0.667, 0.7958], ["O", 0.4882, 0.4944, 0.9621], ["O", 0.173, 0.6141, 0.9108], ["O", 0.1368, 0.2075, 0.7765], ["O", 0.3155, 0.1639, 0.6664], ["O", 0.2649, 0.4113, 0.7267], ["O", 0.0002, 0.004, 0.9614], ["Hf", 0.0561, 0.4212, 0.9281], ["Hf", 0.8194, 0.8382, 0.6962], ["O", 0.8303, 0.6698, 0.6675], ["Zr", 0.1276, 0.4978, 0.826], ["Hf", 0.8265, 0.301, 0.8706], ["O", 0.1903, 0.614, 0.7232]]}, "definitions": "The barrier for holes is the channel's valence edge less the insulator's, and that for electrons is the insulator's conduction edge less the channel's. By our own rule, the glass's valence edge passes over one filled level for every 20 anions, which in oxides usually puts it 0.2 to 0.7 eV under the highest, and with nitrogen can put it further. Its conduction edge passes over up to as many empty levels that are spread over fewer than ten atoms.", "run_times": ["r²SCAN and HSE06 on the channel's crystal (8 atoms): 8 s on 16 vCPUs (Intel Xeon).", "melt, quench and vibrations of the glass with PET-MAD, 6 runs (105 atoms): 1,433 to 2,146 s each on 4 vCPUs (AMD EPYC).", "r²SCAN relaxation of the glass in the DFT code, 6 runs (105 atoms): 159 to 619 s each on 16 vCPUs (AMD EPYC, Intel Xeon).", "levels of the glass in the DFT code, once with HSE06 and twice with dielectric-dependent PBE0, 6 runs (105 atoms): 418 to 557 s each on 16 vCPUs (AMD EPYC).", "melt and quench of the insulator on the channel with PET-MAD, 10 runs (270 atoms): 1,040 to 2,399 s each on 16 vCPUs (AMD EPYC, Intel Xeon).", "r²SCAN relaxation of the stack in the DFT code, 10 runs (366 atoms): 287 to 881 s each on 16 vCPUs (AMD EPYC, Intel Xeon)."]}